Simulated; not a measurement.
{"material": "ZrO2 with Ti on 6.25% of the cation sites, as a (111) film at 0% biaxial strain", "series": ["Fluorite oxides with 2 Ti on cation sites, in a cell of 32 formula units, as a (111) film at 0% strain: the host changes", "ZrO2 with 2 X on cation sites, in a cell of 32 formula units, as a (111) film at 0% strain: the element X changes", "ZrO2 with n Ti on cation sites, in a cell of 32 formula units, as a (111) film at 0% strain: the number n changes", "ZrO2 with 2 Ti on cation sites, in a cell of 32 formula units, as a (111) film: the strain changes"], "method": "Plane-wave PAW DFT in our DFT code, with static nuclei, in a neutral periodic cell of 32 formula units, Zr30Ti2O64. Structures were searched with the learned potential PET-MAD, which also proposed the steps, and relaxed on r²SCAN+rVV10's forces at the k-point (¼, ¼, ¼). Values in r²SCAN, PBEsol and LDA are each relaxed again in that functional, on its own lattice, and HSE06's are single points on the r²SCAN+rVV10 structures. Energies, gaps and charges are taken on four k-points that include Γ, after a search for lower electronic states, which also tries spin in the main method, and in the others if the gap is narrow. A gap is between the last filled and the first empty level there, a defect's included. The smooth cutoff is centred at 570 eV, or 510 eV in HSE06. The film is a bulk cell with no surfaces, whose plane is held at this strain from the same composition's stress-free polar phase (positive is tensile). It can stretch and shear out of that plane. The polar phase's long axis is a, its polar and spacer layers alternate along b, and its polar axis is c. Space groups are those of the pure oxides. Each phase was tested for a plateau by relaxing its atoms further, towards 0.001 eV/Å, and then its cell if they moved, and any fall of over 0.5 meV per formula unit was kept. The cations are in one fixed quasi-random arrangement. Coordinations are Hoppe's effective ones, with their weighted bond lengths. The search for the tetragonal phase leans against forms in which Hf and Zr lose their eighth bond, and of two searches for a sevenfold phase, one that keeps it whole is preferred to one that half collapses. Each rival phase is clamped to the same plane, in the lowest of the orientations that fit it best. The polar phase has the film's named orientation, and is listed again in its own lowest one, which is the fair match for its rivals. Lattices are in the first one's axes. The orientations that are tried follow the pure phase's shape and symmetry, so with dopants or vacancies an untried one can lie lower. The other methods keep the main one's orientations, which needn't be their lowest, as the functionals differ in how far they favour a denser one. A phase that wasn't found may last in an orientation that fits less well. Two cells' levels are lined up by the mean electrostatic potential at their O atoms. There is no vibrational, surface or interface energy.", "known_errors": ["The checks against measurements give mean differences, for r²SCAN+rVV10 unless another method is named. Our marks were set beforehand. A value's is in brackets, and changes between compositions or stresses have to be within 50% of their size, with 80% going the right way.", "The polar phase's lattice constants, against measured ones of HfO2 with Ce, Y or Zr and of ZrO2: 0.6% off on 16 values (mark 1%). This met our marks.", "The HSE06 gap, against a film of Hf0.5Zr0.5O2: 6% too high on 1 value (mark 10%). This met our marks.", "The tetragonal phase's energy over the monoclinic's at 0 K, against the heats of that change in hot HfO2 and ZrO2: 28% too high on 2 values (mark 30%); the change is 98% off. This missed our marks.", "Whether the dopants with which one lab found a high remanent polarisation (Y, La, Sr, Ba, Nd, Sm and Er) favour polar over monoclinic HfO2, at 6.25%, more than those with a low one (Al, Ga, In, Mg, Co and Ni): 42 of 42 pairs go the right way. This met our marks. The order within either group wasn't tested.", "Which way HfO2's phases move with more Y, Sr, Ba, Mg or Ce, against experiment: 5 of 6 go the right way. This met our marks. The wrong one is Mg's.", "Other dopants weren't checked, nor the effects of vacancies or strain.", "VASP's r²SCAN+rVV10 differs by 6% on 23 energies (of 36 meV per formula unit on average).", "In undoped crystals, on 33 energies (of 47 meV per formula unit on average), the differences from the RPA are 6% for r²SCAN+rVV10, 33% for r²SCAN, 13% for PBEsol, 35% for LDA and 50% for HSE06.", "A doped cell's stress-free phases are searched twice, the second time harder. So a lower form may remain.", "Another quasi-random arrangement of the dopants changed 84 energies between phases by 24% on average, and 28 meV per formula unit at most."], "doubts": ["Some of these results are doubtful; see the notes after them."], "energy_over_the_polar_phase_meV_per_formula_unit": {"monoclinic (P2₁/c)": {"r²SCAN+rVV10": 28.6, "r²SCAN": 10.8, "PBEsol": 21.3, "LDA": 43.8, "HSE06": -2.6, "methods_agree_on_the_sign": "no"}, "antipolar orthorhombic (Pbca)": {"r²SCAN+rVV10": -9.0, "r²SCAN": -2.7, "PBEsol": -7.2, "LDA": -10.5, "HSE06": 0.3, "methods_agree_on_the_sign": "too close to tell"}, "tetragonal (P4₂/nmc)": {"methods_agree_on_the_sign": "yes"}, "best-oriented polar": {"r²SCAN+rVV10": 0.0, "r²SCAN": 0.0, "PBEsol": 0.0, "LDA": 0.0, "HSE06": 0.0, "methods_agree_on_the_sign": "too close to tell"}}, "lowest_of_these": {"r²SCAN+rVV10": "antipolar", "r²SCAN": "antipolar", "PBEsol": "antipolar", "LDA": "antipolar", "HSE06": "monoclinic"}, "changes": {"from": "ZrO2 with Ti on 6.25% of the cation sites, stress-free", "the monoclinic (P2₁/c) phase's energy over that of the polar phase in the film's named orientation, in meV per formula unit": {"r²SCAN+rVV10": 65.6, "r²SCAN": 63.0, "PBEsol": 77.1, "LDA": 87.0, "HSE06": 61.6, "methods_agree_on_the_sign": "yes"}, "the antipolar orthorhombic (Pbca) phase's energy over that of the polar phase in the film's named orientation, in meV per formula unit": {"r²SCAN+rVV10": 1.3, "r²SCAN": 2.1, "PBEsol": 1.0, "LDA": 0.7, "HSE06": 1.8, "methods_agree_on_the_sign": "too close to tell"}, "the tetragonal (P4₂/nmc) phase's energy over that of the polar phase in the film's named orientation, in meV per formula unit": {"r²SCAN+rVV10": 0.8, "r²SCAN": -0.6, "PBEsol": 0.0, "methods_agree_on_the_sign": "no"}, "the polar phase's gap, in eV": {"r²SCAN+rVV10": 0.0, "r²SCAN": 0.01, "PBEsol": 0.01, "LDA": 0.0, "HSE06": 0.0, "methods_agree_on_the_sign": "too close to tell"}, "the polar phase's last filled and first empty levels, in eV": {"HSE06": [0.0, 0.0]}}, "phases": {"polar orthorhombic (Pca2₁)": {"search": "PET-MAD relaxed 17 starts, of which 17 kept this phase, and r²SCAN+rVV10 refined 1.", "r²SCAN+rVV10": {"a_b_c_A": [5.267, 5.037, 5.064], "volume_per_cation_site_A3": 33.59, "by_element": {"Ti": {"coordination": 5.7, "bond_A": 2.006, "bader_charge_e": 2.35}, "Zr": {"coordination": 6.7, "bond_A": 2.143, "bader_charge_e": 2.69}, "O": {"coordination": 3.4, "bond_A": 2.131, "bader_charge_e": -1.33}}, "mean_anion_shifts_from_fluorite_A": {"tetragonal_along_a": 0.365, "polar_along_c": 0.28, "antipolar_along_c": 0.278}, "mean_stress_in_the_plane_GPa": -0.3, "rms_shift_from_the_pure_phase_A": 0.06}, "r²SCAN": {"a_b_c_A": [5.291, 5.048, 5.079], "angles_deg": [90.1, 90.0, 90.0]}, "PBEsol": {"a_b_c_A": [5.251, 5.027, 5.052]}, "LDA": {"a_b_c_A": [5.203, 4.992, 5.011]}, "gap_eV": {"r²SCAN+rVV10": 3.42, "r²SCAN": 3.44, "PBEsol": 3.04, "LDA": 3.05, "HSE06": 4.69}}, "monoclinic (P2₁/c)": {"search": "PET-MAD relaxed 18 starts, of which 18 kept this phase, and r²SCAN+rVV10 refined 2.", "r²SCAN+rVV10": {"a_b_c_A": [5.074, 5.175, 5.398], "angles_deg": [85.0, 88.5, 90.6], "volume_per_cation_site_A3": 35.28, "by_element": {"Ti": {"coordination": 5.2, "bond_A": 1.96, "bader_charge_e": 2.36}, "Zr": {"coordination": 6.2, "bond_A": 2.127, "bader_charge_e": 2.69}, "O": {"coordination": 3.1, "bond_A": 2.117, "bader_charge_e": -1.33}}, "mean_stress_in_the_plane_GPa": 2.7}, "r²SCAN": {"a_b_c_A": [5.088, 5.189, 5.422], "angles_deg": [85.0, 88.5, 90.7]}, "PBEsol": {"a_b_c_A": [5.067, 5.167, 5.39], "angles_deg": [85.0, 88.3, 90.5]}, "LDA": {"a_b_c_A": [5.026, 5.13, 5.332], "angles_deg": [85.1, 88.4, 90.5]}, "gap_eV": {"r²SCAN+rVV10": 3.79, "r²SCAN": 3.77, "PBEsol": 3.34, "LDA": 3.38, "HSE06": 5.08}, "last_filled_and_first_empty_levels'_shifts_from_the_polar_phase_eV": {"HSE06": [-0.22, 0.17]}}, "antipolar orthorhombic (Pbca)": {"search": "PET-MAD relaxed 19 starts, of which 19 kept this phase, and r²SCAN+rVV10 refined 2.", "r²SCAN+rVV10": {"a_b_c_A": [5.252, 5.02, 5.07], "angles_deg": [90.2, 90.1, 90.4], "volume_per_cation_site_A3": 33.42, "by_element": {"Ti": {"coordination": 6.4, "bond_A": 2.046, "bader_charge_e": 2.36}, "Zr": {"coordination": 6.8, "bond_A": 2.15, "bader_charge_e": 2.69}, "O": {"coordination": 3.4, "bond_A": 2.139, "bader_charge_e": -1.33}}, "mean_stress_in_the_plane_GPa": 1.5}, "r²SCAN": {"a_b_c_A": [5.266, 5.033, 5.086], "angles_deg": [90.2, 90.2, 90.5]}, "PBEsol": {"a_b_c_A": [5.239, 5.01, 5.058], "angles_deg": [90.2, 90.1, 90.3]}, "LDA": {"a_b_c_A": [5.198, 4.974, 5.016], "angles_deg": [90.2, 90.0, 90.3]}, "gap_eV": {"r²SCAN+rVV10": 3.39, "r²SCAN": 3.36, "PBEsol": 3.0, "LDA": 3.05, "HSE06": 4.63}, "last_filled_and_first_empty_levels'_shifts_from_the_polar_phase_eV": {"HSE06": [-0.1, -0.16]}}, "tetragonal (P4₂/nmc)": {"search": "PET-MAD relaxed 27 starts, of which 27 kept this phase, and r²SCAN+rVV10 refined 4.", "r²SCAN+rVV10": {"a_b_c_A": [5.089, 5.076, 5.212], "angles_deg": [88.0, 90.4, 91.6], "volume_per_cation_site_A3": 33.63, "by_element": {"Ti": {"coordination": 4.5, "bond_A": 1.907, "bader_charge_e": 2.34}, "Zr": {"coordination": 6.5, "bond_A": 2.145, "bader_charge_e": 2.7}, "O": {"coordination": 3.2, "bond_A": 2.127, "bader_charge_e": -1.34}}, "mean_stress_in_the_plane_GPa": 0.3, "rms_shift_from_the_pure_phase_A": 0.17, "share_of_Hf_and_Zr_with_eight_bonds_of_those_that_vacancies_allow": 0.8}, "r²SCAN": {"a_b_c_A": [5.1, 5.092, 5.242], "angles_deg": [87.8, 90.3, 91.7]}, "PBEsol": {"a_b_c_A": [5.077, 5.066, 5.195], "angles_deg": [88.0, 90.4, 91.6]}, "LDA": {"a_b_c_A": [5.037, 5.025, 5.117], "angles_deg": [88.5, 90.7, 91.6]}, "gap_eV": {"r²SCAN+rVV10": 3.87, "r²SCAN": 3.87, "PBEsol": 3.45, "LDA": 3.42, "HSE06": 5.16}, "last_filled_and_first_empty_levels'_shifts_from_the_polar_phase_eV": {"HSE06": [-0.16, 0.31]}}, "best-oriented polar": {"search": "PET-MAD relaxed 21 starts, of which 21 kept this phase, and r²SCAN+rVV10 refined 2.", "r²SCAN+rVV10": {"a_b_c_A": [5.267, 5.037, 5.064], "volume_per_cation_site_A3": 33.59, "by_element": {"Ti": {"coordination": 5.7, "bond_A": 2.006, "bader_charge_e": 2.35}, "Zr": {"coordination": 6.7, "bond_A": 2.143, "bader_charge_e": 2.69}, "O": {"coordination": 3.4, "bond_A": 2.131, "bader_charge_e": -1.33}}, "mean_stress_in_the_plane_GPa": -0.3}, "r²SCAN": {"a_b_c_A": [5.291, 5.048, 5.079], "angles_deg": [90.1, 90.0, 90.0]}, "PBEsol": {"a_b_c_A": [5.251, 5.027, 5.052]}, "LDA": {"a_b_c_A": [5.203, 4.992, 5.011]}, "gap_eV": {"r²SCAN+rVV10": 3.42, "r²SCAN": 3.44, "PBEsol": 3.04, "LDA": 3.05, "HSE06": 4.69}, "last_filled_and_first_empty_levels'_shifts_from_the_polar_phase_eV": {"HSE06": [0.0, 0.0]}}, "non-polar orthorhombic (Pbcn)": {"not_found": "It wasn't found without stress, so it wasn't tried as a film."}}, "r²SCAN+rVV10_structure_of_the_polar_phase": {"cell_A": [[10.534, -0.007, -0.007], [0.006, 10.074, -0.007], [0.006, -0.007, 10.128]], "fractional_positions": {"Ti": "0.0209 0.0030 0.0022; 0.2291 0.5021 0.2546", "Zr": "0.0158 0.0089 0.4999; 0.9860 0.2386 0.2464; 0.9842 0.2400 0.7519; 0.0180 0.5094 0.0034; 0.0142 0.5076 0.4989; 0.9878 0.7424 0.2512; 0.9851 0.7431 0.7499; 0.2345 0.0100 0.2485; 0.2330 0.0068 0.7535; 0.2626 0.2434 0.0007; 0.2648 0.2417 0.5004; 0.2334 0.5095 0.7485; 0.2664 0.7402 0.0024; 0.2638 0.7383 0.4952; 0.5137 0.0104 0.0007; 0.5143 0.0082 0.4996; 0.4864 0.2450 0.2524; 0.4837 0.2430 0.7497; 0.5154 0.5104 0.9986; 0.5147 0.5085 0.4986; 0.4841 0.7399 0.2484; 0.4829 0.7422 0.7478; 0.7356 0.0084 0.2477; 0.7343 0.0105 0.7498; 0.7671 0.2405 0.9979; 0.7662 0.2416 0.4988; 0.7366 0.5082 0.2492; 0.7352 0.5102 0.7510; 0.7654 0.7458 0.0022; 0.7647 0.7422 0.4998", "O": "0.1356 0.1454 0.1270; 0.1161 0.1445 0.3768; 0.1348 0.1442 0.6287; 0.1083 0.1377 0.8822; 0.0705 0.4112 0.1841; 0.1860 0.4117 0.4231; 0.0673 0.4086 0.6768; 0.1820 0.4087 0.9263; 0.1431 0.6368 0.1324; 0.1148 0.6415 0.3760; 0.1326 0.6454 0.6263; 0.1151 0.6474 0.8793; 0.0654 0.9107 0.1709; 0.1808 0.9071 0.4243; 0.0661 0.9102 0.6791; 0.1802 0.9128 0.9365; 0.3848 0.1148 0.1270; 0.3650 0.1054 0.3760; 0.3835 0.1059 0.6264; 0.3620 0.1093 0.8769; 0.3132 0.3557 0.1863; 0.4356 0.3368 0.4348; 0.3162 0.3418 0.6797; 0.4324 0.3413 0.9326; 0.3890 0.6112 0.1211; 0.3599 0.6000 0.3671; 0.3825 0.6061 0.6213; 0.3652 0.6067 0.8728; 0.3181 0.8442 0.1788; 0.4325 0.8367 0.4310; 0.3138 0.8400 0.6791; 0.4308 0.8437 0.9271; 0.6365 0.1450 0.1253; 0.6158 0.1441 0.3744; 0.6334 0.1455 0.6247; 0.6129 0.1446 0.8753; 0.5672 0.4112 0.1808; 0.6837 0.4098 0.4292; 0.5660 0.4122 0.6815; 0.6850 0.4112 0.9302; 0.6380 0.6441 0.1249; 0.6149 0.6436 0.3746; 0.6337 0.6445 0.6247; 0.6152 0.6471 0.8752; 0.5659 0.9103 0.1793; 0.6834 0.9109 0.4306; 0.5654 0.9106 0.6798; 0.6830 0.9123 0.9318; 0.8911 0.1004 0.1176; 0.8668 0.1057 0.3719; 0.8839 0.1063 0.6232; 0.8625 0.1104 0.8717; 0.8193 0.3386 0.1794; 0.9343 0.3393 0.4286; 0.8167 0.3415 0.6796; 0.9340 0.3445 0.9298; 0.8885 0.6079 0.1268; 0.8653 0.6063 0.3760; 0.8844 0.6068 0.6262; 0.8664 0.6142 0.8775; 0.8158 0.8377 0.1849; 0.9339 0.8402 0.4309; 0.8164 0.8405 0.6826; 0.9369 0.8565 0.9350"}}, "notes_on_the_results": {"doubts": ["The cell that is listed as the monoclinic phase is strongly distorted, and lies 36% of the way to the tetragonal phase."]}, "run_times": ["one phase's search with PET-MAD, and its r²SCAN+rVV10 relaxations in our DFT code, 5 runs (96 atoms): 165 to 305 s each on 4 vCPUs (AMD EPYC).", "one phase's search with PET-MAD, and its r²SCAN+rVV10 relaxations in our DFT code, 5 runs (96 atoms): 132 to 259 s each on 8 vCPUs (AMD EPYC).", "tighter r²SCAN+rVV10 relaxations of the phases in our DFT code, 6 runs (96 atoms): 53 to 159 s each on 8 vCPUs (AMD EPYC, Intel Xeon).", "one phase's r²SCAN+rVV10 relaxations in our DFT code as a clamped film, with starts and steps from PET-MAD, 5 runs (96 atoms): 161 to 515 s each on 8 vCPUs (AMD EPYC, Intel Xeon).", "r²SCAN+rVV10 single points in our DFT code, with a search for lower electronic states and Bader charges (96 atoms): 2,736 s on 8 vCPUs (Intel Xeon).", "the phases, bands and saddle relaxed again in r²SCAN, in our DFT code, with steps from PET-MAD (96 atoms): 2,722 s on 8 vCPUs (Intel Xeon).", "tighter r²SCAN relaxations of the phases in our DFT code (96 atoms): 415 s on 8 vCPUs (Intel Xeon).", "r²SCAN single points in our DFT code, with a search for lower electronic states (96 atoms): 1,574 s on 8 vCPUs (Intel Xeon).", "the phases, bands and saddle relaxed again in PBEsol, in our DFT code, with steps from PET-MAD (96 atoms): 1,309 s on 8 vCPUs (Intel Xeon).", "tighter PBEsol relaxations of the phases in our DFT code (96 atoms): 230 s on 8 vCPUs (AMD EPYC).", "PBEsol single points in our DFT code, with a search for lower electronic states (96 atoms): 186 s on 8 vCPUs (AMD EPYC).", "the phases, bands and saddle relaxed again in LDA, in our DFT code, with steps from PET-MAD (96 atoms): 2,083 s on 8 vCPUs (AMD EPYC).", "tighter LDA relaxations of the phases in our DFT code (96 atoms): 872 s on 8 vCPUs (Intel Xeon).", "LDA single points in our DFT code, with a search for lower electronic states (96 atoms): 186 s on 8 vCPUs (AMD EPYC).", "HSE06 single points in our DFT code, with a search for lower electronic states (96 atoms): 2,702 s on 16 vCPUs (Intel Xeon)."]}